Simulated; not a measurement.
{"formula": "C2H12F6N6Zr", "space_group": "P-1", "property": "orbital make-up of the electronic states", "method": {"name": "r²SCAN+rVV10, with Löwdin's projections of the states", "program": "our DFT code", "known_error": "In our tests on 61 crystals, our DFT code and VASP agreed within 0.05 eV on a centre and 1 point on a share nine times in ten, but another choice of orbitals often changes a share by 10 to 60% of itself, and typically moves a centre by 0.1 eV, or by 0.3 for an early metal's d and 0.7 for a metal's p."}, "notes": ["Our DFT code projects the states on free atoms' orbitals, made orthogonal by Löwdin's method, and our own script averages over energy, so counts and shares are approximate.", "A shell's centre is the mean energy of the middle 80% of its filled states, over all its element's atoms, and its marks are the means around their 10% and 90% points. Its count includes its share of the bonds, so a formally empty shell has one too.", "What a shell has below the lowest energy that is counted, as in the 2s bands of N, O and F, is left out, so its count can be short.", "Energies are from the valence-band top, and states are counted down to −12 eV. A shell may have gaps between its marks, so its centre is a mean and needn't be a level. Weight in a distant band can pull a mark far out, and the centre too.", "The shares of the highest filled and the lowest empty state are means over any states that are degenerate with them. Those within 0.3 eV can differ, since a flatter band nearby can outweigh that state.", "The rest of the states lies in shells that aren't named, such as most elements' outer s, or in no orbital, as between the atoms. Most metals' empty p shells aren't projected on, so their neighbours' counts and shares take in part of that weight.", "The remaining notes are on the crystal's structure and ground state.", "In a crystal of molecules, the gap in r²SCAN+rVV10 was typically 35 to 45% narrower than by G₀W₀ in our tests."], "caution": "The crystal's structure or ground state is in some doubt; see the notes after the results.", "values": {"filled_shells": {"Zr 4d": {"electrons_per_atom": 1.5, "centre_eV": -4.28, "lower_mark_eV": -5.3, "upper_mark_eV": -3.5}, "C 2p": {"electrons_per_atom": 1.8, "centre_eV": -5.97, "lower_mark_eV": -8.5, "upper_mark_eV": -4.1}, "N 2p": {"electrons_per_atom": 4.2, "centre_eV": -4.79, "lower_mark_eV": -9.2, "upper_mark_eV": -0.3}, "H 1s": {"electrons_per_atom": 0.5, "centre_eV": -7.18, "lower_mark_eV": -9.9, "upper_mark_eV": -5.7}, "F 2p": {"electrons_per_atom": 5.6, "centre_eV": -3.16, "lower_mark_eV": -4.8, "upper_mark_eV": -2.2}}, "shares_within_0.3_eV_of_the_valence_band_top_percent": {"N 2p": 97, "F 2p": 1, "the rest": 2}, "shares_within_0.3_eV_of_the_conduction_band_bottom_percent": {"Zr 4d": 80, "F 2p": 14, "H 1s": 1, "C 2p": 1, "N 2p": 1, "the rest": 4}, "shares_of_the_highest_filled_state_percent": {"N 2p": 98, "the rest": 1}, "shares_of_the_lowest_empty_state_percent": {"Zr 4d": 77, "F 2p": 12, "H 1s": 2, "C 2p": 1, "N 2p": 1, "the rest": 7}}, "structure": {"cell": {"a": 8.028, "b": 8.363, "c": 9.782, "alpha": 103.09, "beta": 108.13, "gamma": 118.72}, "sites": [["Zr", "2i", -0.0072, 0.3427, 0.3322], ["C", "2i", 0.2249, 0.35, 0.9236], ["C", "2i", 0.3376, 0.0413, 0.3418], ["N", "2i", 0.213, 0.9954, 0.4107], ["N", "2i", 0.1894, 0.2127, 0.9791], ["N", "2i", 0.1968, 0.4908, 0.9807], ["N", "2i", 0.2902, 0.3481, 0.8139], ["N", "2i", 0.3891, 0.9183, 0.2919], ["N", "2i", 0.4031, 0.2065, 0.3174], ["H", "2i", 0.1792, 0.0934, 0.4489], ["H", "2i", 0.1781, 0.8823, 0.4442], ["H", "2i", 0.1145, 0.2025, 0.0467], ["H", "2i", 0.1906, 0.0934, 0.9291], ["H", "2i", 0.1841, 0.5082, 0.0821], ["H", "2i", 0.2724, 0.2196, 0.7552], ["H", "2i", 0.2952, 0.4397, 0.761], ["H", "2i", 0.2503, 0.6095, 0.9535], ["H", "2i", 0.3384, 0.7923, 0.3111], ["H", "2i", 0.4841, 0.029, 0.7303], ["H", "2i", 0.4021, 0.3172, 0.3842], ["H", "2i", 0.4891, 0.7516, 0.7242], ["F", "2i", -0.0876, 0.1782, 0.107], ["F", "2i", 0.1004, 0.6445, 0.4784], ["F", "2i", 0.1961, 0.9534, 0.7026], ["F", "2i", 0.233, 0.5396, 0.2973], ["F", "2i", 0.2825, 0.6794, 0.7819], ["F", "2i", 0.2327, 0.3544, 0.4937]], "relaxed_in": "r²SCAN+rVV10", "starting_structure": "a calculated one from the Materials Project"}, "ground_state": {"method": "r²SCAN+rVV10", "program": "our DFT code", "energy_above_hull_meV_per_atom": 0, "magnetic_order": "none"}, "notes_on_the_results": {"notes": ["The remaining notes are on the crystal's structure and ground state.", "The crystal's relaxation moved far from the starting structure."]}, "run_times": {"this_property": ["Our DFT code, r²SCAN+rVV10 single point with density of states (54 atoms, 48 k-points, 448-point k-mesh for the density of states): 93 s on 16 vCPUs (AMD EPYC)."]}}